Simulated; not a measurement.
{"series": "Competing phases: rutile TiO₂ with n times 1 Lu for Ti and 1 Ta for Ti, in the lowest arrangement found, stress-free", "what_changes": "the share", "about": "These values are gathered from the members' own records, and the series may have further members that aren't given here. A pair of members is compared in the methods that have both. The methods disagree on it if two put it in opposite orders, each by more than any stated margin, and it's otherwise too close to tell if one is within that margin. Signs are counted likewise. A percentage is null where the mean size is within the margin. Agreement between methods doesn't show that they're right.", "quantities": [{"quantity": "the anatase phase's energy over the rutile one's, in meV per formula unit", "methods_and_checks": [{"for": ["n = 0"], "about": "DFT in VASP at 0 K, in small ordered cells, from structures that the learned potential PET-MAD proposed. Each functional has its own relaxations, but for HSE06, which is on the r²SCAN+rVV10 structures. Of the checks against measurements that bear on such cells, r²SCAN+rVV10 passed none and missed 1, as the members' records say. Every method here puts undoped anatase, brookite and α-PbO₂-type TiO₂ below rutile, though all three are measured to lie above it."}, {"for": ["n = 1 in 16 formula units, Ti₁₄LuTaO₃₂", "n = 1 in 8 formula units, Ti₆LuTaO₁₆"], "about": "DFT in VASP at 0 K, in small ordered cells, from structures that the learned potential PET-MAD proposed. Each functional has its own relaxations, but for HSE06, which is on the r²SCAN+rVV10 structures. Of the checks against measurements that bear on such cells, r²SCAN+rVV10 passed none and missed 1, as the members' records say. A doped cell is one arrangement in one shape of cell, either of which can decide the sign of a change. Every method here puts undoped anatase, brookite and α-PbO₂-type TiO₂ below rutile, though all three are measured to lie above it."}], "members": [{"member": "n = 0", "r²SCAN+rVV10": -4.3, "PBEsol": -62.8, "LDA": -34.6, "HSE06": -91.3}, {"member": "n = 1 in 16 formula units, Ti₁₄LuTaO₃₂", "r²SCAN+rVV10": 5.9, "PBEsol": -54.0, "LDA": -25.2, "HSE06": -85.9}, {"member": "n = 1 in 8 formula units, Ti₆LuTaO₁₆", "note": "As the cell repeats, its added Lu and Ta atoms form endless rows of sites under 4.7 Å apart.", "r²SCAN+rVV10": 2.8, "PBEsol": -56.2, "LDA": -32.0, "HSE06": -84.1}], "agreement": {"margin": 1.5, "all methods": {"on_each_member's_sign": {"agree": 1, "disagree": 2}, "on_each_pair's_order": {"agree": 2, "disagree": 1}}, "PBEsol against r²SCAN+rVV10": {"on_each_member's_sign": {"agree": 1, "disagree": 2}, "on_each_pair's_order": {"agree": 3, "disagree": 0}, "mean_difference": -59.1, "mean_absolute_difference_as_percent_of_the_mean_size": 1364.6, "mean_absolute_difference_in_changes_between_members_as_percent_of_their_mean_size": 13.7}, "LDA against r²SCAN+rVV10": {"on_each_member's_sign": {"agree": 1, "disagree": 2}, "on_each_pair's_order": {"agree": 3, "disagree": 0}, "mean_difference": -32.1, "mean_absolute_difference_as_percent_of_the_mean_size": 740.0, "mean_absolute_difference_in_changes_between_members_as_percent_of_their_mean_size": 44.1}, "HSE06 against r²SCAN+rVV10": {"on_each_member's_sign": {"agree": 1, "disagree": 2}, "on_each_pair's_order": {"agree": 2, "disagree": 1}, "mean_difference": -88.6, "mean_absolute_difference_as_percent_of_the_mean_size": 2043.8, "mean_absolute_difference_in_changes_between_members_as_percent_of_their_mean_size": 48.0}}}, {"quantity": "the α-PbO₂-type phase's energy over the rutile one's, in meV per formula unit", "methods_and_checks": [{"for": ["n = 0"], "about": "DFT in VASP at 0 K, in small ordered cells, from structures that the learned potential PET-MAD proposed. Each functional has its own relaxations, but for HSE06, which is on the r²SCAN+rVV10 structures. Of the checks against measurements that bear on such cells, r²SCAN+rVV10 passed none and missed 1, as the members' records say. Every method here puts undoped anatase, brookite and α-PbO₂-type TiO₂ below rutile, though all three are measured to lie above it."}, {"for": ["n = 1 in 16 formula units, Ti₁₄LuTaO₃₂", "n = 1 in 8 formula units, Ti₆LuTaO₁₆"], "about": "DFT in VASP at 0 K, in small ordered cells, from structures that the learned potential PET-MAD proposed. Each functional has its own relaxations, but for HSE06, which is on the r²SCAN+rVV10 structures. Of the checks against measurements that bear on such cells, r²SCAN+rVV10 passed none and missed 1, as the members' records say. A doped cell is one arrangement in one shape of cell, either of which can decide the sign of a change. Every method here puts undoped anatase, brookite and α-PbO₂-type TiO₂ below rutile, though all three are measured to lie above it."}], "members": [{"member": "n = 0", "r²SCAN+rVV10": -26.6, "PBEsol": -22.4, "LDA": -28.5, "HSE06": -6.2}, {"member": "n = 1 in 16 formula units, Ti₁₄LuTaO₃₂", "r²SCAN+rVV10": -43.1, "PBEsol": -37.0, "LDA": -45.0, "HSE06": -25.6}, {"member": "n = 1 in 8 formula units, Ti₆LuTaO₁₆", "note": "As the cell repeats, its added Lu and Ta atoms form endless rows of sites under 4.7 Å apart. The α-PbO₂-type cell ends in another form in the LDA than in r²SCAN+rVV10 and PBEsol, so their values are for different structures, in which some distances differ by about 0.7 Å or more, even at one volume. The α-PbO₂-type cell is partly rebuilt, since in the LDA its framework has 4 bonds that the ideal phase lacks. The functionals end in different forms of the α-PbO₂-type cell, whose framework's bonds number 48 in r²SCAN+rVV10, 48 in PBEsol and 52 in the LDA.", "r²SCAN+rVV10": -58.9, "PBEsol": -48.5, "LDA": -84.1, "HSE06": -37.5}], "agreement": {"margin": 1.5, "all methods": {"on_each_member's_sign": {"agree": 3, "disagree": 0}, "on_each_pair's_order": {"agree": 3, "disagree": 0}}, "PBEsol against r²SCAN+rVV10": {"on_each_member's_sign": {"agree": 3, "disagree": 0}, "on_each_pair's_order": {"agree": 3, "disagree": 0}, "mean_difference": 6.9, "mean_absolute_difference_as_percent_of_the_mean_size": 16.1, "mean_absolute_difference_in_changes_between_members_as_percent_of_their_mean_size": 19.2}, "LDA against r²SCAN+rVV10": {"on_each_member's_sign": {"agree": 3, "disagree": 0}, "on_each_pair's_order": {"agree": 3, "disagree": 0}, "mean_difference": -9.67, "mean_absolute_difference_as_percent_of_the_mean_size": 22.6, "mean_absolute_difference_in_changes_between_members_as_percent_of_their_mean_size": 72.1}, "HSE06 against r²SCAN+rVV10": {"on_each_member's_sign": {"agree": 3, "disagree": 0}, "on_each_pair's_order": {"agree": 3, "disagree": 0}, "mean_difference": 19.8, "mean_absolute_difference_as_percent_of_the_mean_size": 46.1, "mean_absolute_difference_in_changes_between_members_as_percent_of_their_mean_size": 12.1}}}]}